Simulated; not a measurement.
{"formula": "SrPdO3", "space_group": "P6_3mc", "property": "elastic stiffness", "method": {"name": "r²SCAN, from the stresses under strains of about 1% with the atoms relaxed, at 0 K", "program": "dft", "known_error": "In our tests of r²SCAN on semiconductors and insulators without moments, the bulk modulus was typically 6% from the measured one (167 crystals), and the shear modulus 4%, mostly too high (57)."}, "notes": ["The constants are the independent ones, in Voigt's notation, with x along a and y in the plane of a and b.", "The first three moduli are a polycrystal's, as Hill's means of Reuss's and Voigt's bounds, and they give the sound speeds and the Debye temperature. The hydrostatic bulk modulus is a single crystal's, in the limit of zero pressure. The minimum conductivity is Cahill's estimate of what vibrations alone would carry in the same solid fully disordered, at high temperature, and isn't the crystal's.", "An elastically stable crystal can still have unstable vibrations.", "The remaining notes are on the crystal's structure and ground state.", "In our tests on compounds of Rh, Ir, Pd, Pt or Au with oxygen or a halogen, the gap in r²SCAN was typically 30 to 50% narrower than HSE06's, which may itself be too wide."], "caution": "Some of these results are doubtful; see the notes after them.", "values": {"bulk_modulus_GPa": 71.4, "shear_modulus_GPa": 19.9, "young_modulus_GPa": 54.6, "poisson_ratio": 0.37, "elastically_stable": true, "elastic_constants_GPa": {"C11": 121, "C12": 37.0, "C13": 28.5, "C33": 234, "C44": 2.1}, "density_g_per_cm3": 5.77, "hydrostatic_bulk_modulus_GPa": 69.1, "bulk_modulus_bounds_GPa": [69.1, 73.8], "shear_modulus_bounds_GPa": [5.1, 34.7], "universal_anisotropy_index": 29, "bulk_over_shear_modulus": 3.59, "young_moduli_along_x_y_z_GPa": [108, 108, 223], "linear_compressibilities_along_x_y_z_per_TPa": [5.81, 5.81, 2.86], "longitudinal_sound_speed_km_per_s": 4.12, "transverse_sound_speed_km_per_s": 1.86, "mean_sound_speed_km_per_s": 2.09, "debye_temperature_K": 259, "minimum_lattice_thermal_conductivity_W_per_m_K": 0.75}, "structure": {"cell": {"a": 5.5, "c": 5.32}, "sites": [["Sr", "2b", "1/3", "2/3", 0], ["Pd", "2a", 0, 0, 0.123], ["O", "6c", 0.1576, 0.8424, 0.3698]], "relaxed_in": "r²SCAN", "starting_structure": "a calculated one from the Open Quantum Materials Database"}, "ground_state": {"method": "r²SCAN", "program": "dft", "energy_above_hull_meV_per_atom": 33, "magnetic_order": "none"}, "notes_on_the_results": {"notes": ["The crystal is so anisotropic that its polycrystal's shear modulus, and what follows from that, is only a rough guide.", "The remaining notes are on the crystal's structure and ground state.", "Another structure of this formula, one from OQMD in space group C222_1, lies 24 meV per atom below the crystal."]}, "run_times": {"this_property": ["r²SCAN relaxation in a fixed cell for the elastic constants, 3 runs (10 atoms, 162 k-points): from 13 s (1 step) to 29 s (4 steps) on 4 vCPUs (Intel Xeon), summing to 69 s.", "r²SCAN relaxation in a fixed cell for the elastic constants, 2 runs (10 atoms, 162 k-points, 5 steps): 10 to 17 s each on 16 vCPUs (AMD EPYC).", "Together these used 12 vCPU-minutes."]}}